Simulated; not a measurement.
{"material": "amorphous Sn₆₆Ga₁₈In₁₆ oxide", "family": "amorphous oxide semiconductors", "design": {"base": "Sn", "second": "Ga", "second_percent": 18, "third": "In", "third_percent": 16, "fourth": null, "fourth_percent": 0}, "nominal_atomic_percent": {"Ga": 6.36, "In": 5.65, "O": 64.66, "Sn": 23.32}, "method": "One cell of this glass, which learned potentials quenched from the melt and DFT then relaxed. One cell's values scatter about the glass's. Springs kept the hot anions from pairing. So fast a quench leaves more disorder than a real glass has, and the composition may really crystallise or unmix. VASP then calculated the cells in r²SCAN+rVV10 at one k-point, without spin. A cell counts as relaxed if no force is over 0.15 eV/Å. A learned potential proposes how the ions follow a strain or a field, and directions in which it slides are pinned. That can leave one cell's modulus a fifth too high. The moduli are Voigt's averages, an upper bound. Neighbours are counted within 1.32 times the cation's usual distance to its three nearest anions, and their means are over the cations. The mean bond length averages each kind of bond's median. The formation energy is from the elements' crystals and molecules, whose runs had their own cutoff and k-meshes, with no correction. The electrons' responses are plain r²SCAN's. ε∞ is from our DFT code, by perturbation theory on a 3×3×3 mesh, with the cells as VASP had relaxed them. The ions' part of κ is VASP's, with Born charges from a finite field at one k-point. The spectrum is VASP's, of independent electrons on a 3×3×3 mesh, with the empty bands raised by HSE06's shift. Tauc's line is fitted where α is 30,000 to 200,000 per cm, and no gap is given where it ends well below the cells' lowest transitions. The index is at 633 nm, from our DFT code's ε∞, with that spectrum's dispersion.", "check_against_measurements": {"summary": "Against measurements on dense films and bulk glasses of oxides and oxynitrides, this method's mean error, and its root-mean-square error in a change, were: density 1% low and 5% (45 cases); Young's modulus 18% low and 21% (29 cases); index 1% high and 3% (34 cases); dielectric constant κ 3% low and 37% (76 cases); Tauc gap 13% low and 23% (31 cases, and 1 with no value). Over amorphous materials of all sorts, they were 1% high and 2% for 50 bond lengths, and 1% high and 13% for 53 coordination numbers. No formation energy or thermal conductivity was compared. Those cases had ε∞ from VASP's finite field at one k-point, so the index and κ with our DFT code's ε∞ haven't been compared with measurements.", "properties": {"density": {"bar": "met", "least_change_taken_as_resolved": "12%"}, "Young's modulus": {"bar": "missed, with an error in a change of 21% (23% among films), against a bar of 11% and 64% for predicting no change", "least_change_taken_as_resolved": "26%"}, "refractive index": {"bar": "missed, with an error in a change of 4.1% among films, against a bar of 3.5% and 19% for predicting no change", "least_change_taken_as_resolved": "7%"}, "dielectric constant κ": {"bar": "missed, with an error in a change of 37% (45% among films), against a bar of 15% and 90% for predicting no change", "least_change_taken_as_resolved": "57%"}, "mean bond length": {"bar": "missed, with an error in a change of 2.7% among films, against a bar of 2% and 22% for predicting no change", "least_change_taken_as_resolved": "4%"}, "mean coordination number": {"bar": "missed, with an error in a change of 13% (15% among films), against a bar of 10% and 69% for predicting no change", "least_change_taken_as_resolved": "17%"}}}, "atoms_in_the_cell": {"Ga": 6, "In": 6, "O": 66, "Sn": 24}, "density_g_per_cm3": 6.565, "youngs_modulus_gpa": 122.963, "mean_coordination": 5.75, "mean_bond_length_angstrom": 2.061, "formation_energy_ev_per_atom": -1.779, "static_dielectric_constant": 17.181, "refractive_index": 2.149, "bulk_modulus_gpa": 106.009, "shear_modulus_gpa": 47.052, "electronic_dielectric_constant": 4.377, "hse06_gap_between_levels_at_gamma_ev": 2.284, "failures": [], "structure_from_the_learned_potential": {"cubic_cell_side_angstrom": 10.84, "positions_angstrom": {"Ga": [[5.314, 0.578, 7.223], [7.332, 8.592, 6.383], [1.201, 8.687, 0.043], [3.604, 3.026, 8.805], [3.681, 1.666, 4.066], [2.931, 4.286, 3.094]], "In": [[7.842, 5.571, 5.754], [6.711, 2.938, 8.636], [8.223, 3.874, 0.535], [6.755, 2.457, 4.592], [10.112, 8.049, 4.284], [7.841, 10.018, 3.152]], "O": [[3.892, 7.985, 3.131], [4.067, 10.265, 8.101], [3.676, 3.439, 4.673], [3.365, 4.632, 7.732], [6.079, 9.936, 6.129], [1.754, 1.444, 4.26], [2.835, 7.345, 7.952], [7.537, 9.614, 1.115], [4.239, 0.718, 5.607], [6.286, 4.438, 4.857], [5.393, 1.77, 3.269], [0.322, 2.517, 10.032], [9.488, 6.107, 4.578], [1.136, 1.272, 1.502], [0.843, 7.066, 5.729], [5.853, 7.909, 7.923], [9.286, 5.756, 1.031], [6.43, 4.093, 1.688], [1.724, 5.227, 4.176], [5.262, 9.005, 10.742], [7.042, 5.508, 10.297], [2.194, 9.413, 1.474], [8.037, 1.217, 3.614], [9.332, 4.365, 6.653], [3.141, 8.571, 5.629], [6.352, 6.859, 1.684], [8.679, 8.118, 2.835], [8.619, 9.53, 5.155], [3.433, 2.795, 1.946], [5.013, 0.43, 0.869], [0.904, 3.505, 6.479], [1.549, 6.794, 10.835], [2.714, 4.158, 10.128], [8.022, 7.94, 9.821], [1.348, 4.272, 1.764], [10.189, 8.445, 0.299], [0.983, 9.267, 4.354], [2.356, 1.843, 7.775], [0.182, 8.182, 8.417], [0.382, 5.203, 8.775], [8.592, 3.452, 9.311], [4.229, 6.466, 9.969], [8.443, 9.783, 7.671], [2.601, 9.19, 9.783], [6.346, 0.788, 8.806], [6.686, 7.271, 4.938], [10.144, 10.811, 2.409], [3.133, 1.591, 10.134], [9.966, 3.644, 3.866], [4.111, 6.114, 4.985], [6.386, 4.942, 7.482], [8.804, 0.081, 10.062], [0.787, 7.252, 2.783], [1.315, 10.45, 7.14], [4.971, 2.602, 7.451], [3.438, 10.683, 3.252], [8.264, 7.125, 7.13], [10.29, 0.929, 5.105], [10.211, 1.534, 7.583], [4.168, 5.457, 2.268], [0.533, 10.502, 9.99], [5.778, 9.549, 3.232], [5.159, 3.482, 10.231], [9.559, 2.501, 1.382], [7.119, 1.851, 0.414], [7.283, 1.676, 6.454]], "Sn": [[5.379, 2.363, 1.305], [2.25, 5.8, 9.114], [2.309, 0.182, 8.935], [4.548, 9.719, 4.826], [9.904, 1.832, 3.271], [10.27, 0.979, 0.257], [5.282, 5.394, 0.486], [10.353, 3.506, 8.248], [1.375, 10.597, 2.932], [8.241, 7.635, 0.987], [5.452, 6.617, 3.506], [4.609, 4.515, 6.188], [2.311, 7.211, 4.248], [8.866, 0.446, 6.442], [4.302, 9.556, 1.669], [9.582, 9.2, 9.26], [0.385, 5.948, 1.379], [10.837, 4.792, 5.247], [6.724, 10.8, 10.584], [7.083, 6.534, 8.627], [4.301, 8.395, 9.052], [1.09, 1.502, 6.229], [1.502, 8.486, 6.968], [1.944, 2.789, 0.478]]}}, "structure_relaxed_by_dft": {"cubic_cell_side_angstrom": 10.823, "positions_angstrom": {"Ga": [[5.282, 0.592, 7.209], [7.322, 8.598, 6.378], [1.201, 8.681, 0.058], [3.629, 3.022, 8.817], [3.684, 1.666, 4.044], [2.909, 4.27, 3.081]], "In": [[7.832, 5.582, 5.743], [6.738, 2.937, 8.549], [8.207, 3.852, 0.532], [6.802, 2.512, 4.55], [10.092, 8.043, 4.268], [7.825, 9.996, 3.144]], "O": [[3.892, 7.943, 3.095], [4.053, 10.261, 8.09], [3.667, 3.438, 4.668], [3.357, 4.628, 7.73], [6.08, 9.967, 6.116], [1.742, 1.466, 4.232], [2.829, 7.343, 7.938], [7.509, 9.59, 1.112], [4.183, 0.719, 5.609], [6.267, 4.479, 4.808], [5.412, 1.768, 3.278], [0.327, 2.492, 10.015], [9.46, 6.105, 4.552], [1.143, 1.258, 1.497], [0.849, 7.035, 5.715], [5.836, 7.919, 7.89], [9.259, 5.737, 1.021], [6.416, 4.079, 1.691], [1.691, 5.203, 4.153], [5.258, 8.976, 10.719], [7.028, 5.497, 10.274], [2.195, 9.398, 1.477], [8.043, 1.194, 3.639], [9.323, 4.409, 6.694], [3.143, 8.555, 5.607], [6.334, 6.837, 1.675], [8.66, 8.094, 2.823], [8.612, 9.512, 5.148], [3.423, 2.77, 1.956], [4.987, 0.418, 0.859], [0.904, 3.506, 6.461], [1.578, 6.793, 10.819], [2.763, 4.173, 10.169], [7.994, 7.929, 9.799], [1.309, 4.259, 1.757], [10.17, 8.398, 0.292], [0.985, 9.249, 4.353], [2.355, 1.859, 7.774], [0.16, 8.167, 8.36], [0.414, 5.158, 8.843], [8.592, 3.426, 9.304], [4.251, 6.46, 9.934], [8.429, 9.787, 7.661], [2.598, 9.183, 9.77], [6.336, 0.801, 8.79], [6.653, 7.279, 4.946], [10.127, 10.779, 2.391], [3.133, 1.585, 10.131], [9.814, 3.593, 3.986], [4.081, 6.103, 4.976], [6.36, 4.944, 7.451], [8.788, 0.073, 10.051], [0.791, 7.249, 2.761], [1.319, 10.437, 7.124], [4.964, 2.604, 7.412], [3.436, 10.665, 3.247], [8.248, 7.121, 7.132], [10.304, 0.89, 5.095], [10.202, 1.537, 7.566], [4.151, 5.434, 2.251], [0.525, 10.478, 9.983], [5.767, 9.539, 3.232], [5.189, 3.446, 10.195], [9.568, 2.513, 1.402], [7.139, 1.811, 0.481], [7.312, 1.745, 6.44]], "Sn": [[5.373, 2.342, 1.31], [2.277, 5.791, 9.11], [2.295, 0.19, 8.927], [4.544, 9.717, 4.826], [9.903, 1.819, 3.279], [10.246, 0.974, 0.269], [5.265, 5.367, 0.476], [10.351, 3.497, 8.245], [1.378, 10.579, 2.93], [8.207, 7.612, 0.979], [5.448, 6.577, 3.506], [4.587, 4.505, 6.173], [2.308, 7.189, 4.225], [8.856, 0.46, 6.423], [4.304, 9.522, 1.668], [9.562, 9.174, 9.242], [0.377, 5.954, 1.346], [10.804, 4.799, 5.25], [6.712, 10.784, 10.563], [7.04, 6.534, 8.61], [4.289, 8.397, 9.029], [1.107, 1.504, 6.216], [1.501, 8.474, 6.936], [1.934, 2.785, 0.48]]}}, "run_times": ["r²SCAN response to a field in our DFT code, 4 runs (99 to 102 atoms): 28 to 32 s each on one H100."]}